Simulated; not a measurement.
{"series": "Al(C2H5)Cl2*, on the clean faces of conductors", "what_changes": "the face", "about": "These values are gathered from the members' own records, and the series may have further members that aren't given here. A pair of members is compared in the methods that have both. The methods disagree on it if two put it in opposite orders, each by more than any stated margin, and it's otherwise too close to tell if one is within that margin. Signs are counted likewise. A percentage is null where the mean size is within the margin. Agreement between methods doesn't show that they're right.", "quantities": [{"quantity": "the energy of Al(C2H5)Cl2(g) → Al(C2H5)Cl2*, in eV", "methods_and_checks": ["Plane-wave PAW DFT. rev-vdW-DF2 made the structures and vibrations, from starts that learned potentials proposed, and r²SCAN+rVV10, optB88-vdW and RPBE are single points on those structures. optB88-vdW is close kin to rev-vdW-DF2, so their agreement shows little, and RPBE has no dispersion, so it binds large fragments too weakly. A star marks what is adsorbed. Each fragment is alone in its cell on a clean face, where a film that grows is crowded and rough. Energies are electronic, with no zero-point energy unless they say so. Against 9 binding energies of H, O and small molecules on Ru, Rh and Ir, derived from measurements, the mean absolute error was 0.33 eV (29% of the mean size) in rev-vdW-DF2, 0.49 (43%) in r²SCAN+rVV10, 0.33 (29%) in optB88-vdW and 0.29 (25%) in RPBE. In rev-vdW-DF2, all of them were too strong. RPBE's error is mostly that of NH₃ and two alkanes, which it binds too weakly or not at all. In rev-vdW-DF2, 7 differences between them of over 0.2 eV (0.61 on average) were 25% off, and 100% had the right sign. So rev-vdW-DF2 missed our pass mark (0.2 eV and 25%, with differences under 50% off and 85% right in sign). Trends between faces are barely tested. No measured case had a halogen, a precursor or a large ligand, or was on Mo or a compound. In all 26 whole reactions that were checked against tabulated enthalpies (of metal halides, carbonyls and RuO₄), all four methods put the way from the gaseous precursor to the film too far uphill, by a mean 1.6 to 1.9 eV a molecule (47% to 57% of the mean size). Their spread doesn't show this error, and how it's shared among the steps is unknown."], "members": [{"member": "Al₃Sc(111)", "rev-vdW-DF2": -1.81, "r²SCAN+rVV10": -1.86, "optB88-vdW": -1.86, "RPBE": -0.73}, {"member": "Al₃Ta(110)", "rev-vdW-DF2": -2.07, "r²SCAN+rVV10": -2.2, "optB88-vdW": -2.07, "RPBE": -1.08}, {"member": "Al₃Ti(110)", "rev-vdW-DF2": -1.83, "r²SCAN+rVV10": -1.93, "optB88-vdW": -1.83, "RPBE": -0.87}, {"member": "CoAl(110)", "note": "In DFT 2 of its 7 starts didn't stay whole, and the lowest of those became Al(C2H5)Cl* + Cl*, so this minimum may be a high and short-lived one, whose energy is no guide to how strongly the face binds it.", "rev-vdW-DF2": -1.95, "r²SCAN+rVV10": -2.15, "optB88-vdW": -1.94, "RPBE": -0.79}, {"member": "D0₂₃-ZrAl₃(110)", "rev-vdW-DF2": -2.01, "r²SCAN+rVV10": -2.11, "optB88-vdW": -2.0, "RPBE": -1.05}, {"member": "IrAl(110)", "rev-vdW-DF2": -2.04, "r²SCAN+rVV10": -2.27, "optB88-vdW": -2.06, "RPBE": -0.91}, {"member": "NiAl(100)", "rev-vdW-DF2": -2.62, "r²SCAN+rVV10": -2.79, "optB88-vdW": -2.69, "RPBE": -1.69}, {"member": "NiAl(110)", "rev-vdW-DF2": -1.64, "r²SCAN+rVV10": -1.78, "optB88-vdW": -1.7, "RPBE": -0.59}, {"member": "Ni₂Al₃(10-11)", "rev-vdW-DF2": -2.41, "r²SCAN+rVV10": -2.51, "optB88-vdW": -2.51, "RPBE": -1.58}, {"member": "RhAl(110)", "rev-vdW-DF2": -1.94, "r²SCAN+rVV10": -2.2, "optB88-vdW": -1.93, "RPBE": -0.75}, {"member": "RuAl(100)", "rev-vdW-DF2": -2.27, "r²SCAN+rVV10": -2.38, "optB88-vdW": -2.34, "RPBE": -1.3}, {"member": "RuAl(110)", "rev-vdW-DF2": -2.37, "r²SCAN+rVV10": -2.69, "optB88-vdW": -2.35, "RPBE": -1.05}, {"member": "γ-TiAl(110)", "rev-vdW-DF2": -1.8, "r²SCAN+rVV10": -1.94, "optB88-vdW": -1.81, "RPBE": -0.96}, {"member": "η₂-CuAl(001)", "rev-vdW-DF2": -2.14, "r²SCAN+rVV10": -2.32, "optB88-vdW": -2.22, "RPBE": -1.22}, {"member": "θ-CuAl₂(001)", "rev-vdW-DF2": -1.7, "r²SCAN+rVV10": -1.8, "optB88-vdW": -1.77, "RPBE": -0.84}, {"member": "θ-CuAl₂(101)", "rev-vdW-DF2": -1.5, "r²SCAN+rVV10": -1.72, "optB88-vdW": -1.54, "RPBE": -0.54}], "agreement": {"margin": 0.05, "all methods but RPBE": {"on_each_member's_sign": {"agree": 16, "disagree": 0}, "on_each_pair's_order": {"agree": 105, "disagree": 2, "too_close_to_tell": 13}}, "all methods": {"on_each_member's_sign": {"agree": 16, "disagree": 0}, "on_each_pair's_order": {"agree": 89, "disagree": 12, "too_close_to_tell": 19}}, "r²SCAN+rVV10 against rev-vdW-DF2": {"on_each_member's_sign": {"agree": 16, "disagree": 0}, "on_each_pair's_order": {"agree": 107, "disagree": 1, "too_close_to_tell": 12}, "mean_difference": -0.159, "mean_absolute_difference_as_percent_of_the_mean_size": 7.9, "mean_absolute_difference_in_changes_between_members_as_percent_of_their_mean_size": 23.2}, "optB88-vdW against rev-vdW-DF2": {"on_each_member's_sign": {"agree": 16, "disagree": 0}, "on_each_pair's_order": {"agree": 111, "disagree": 0, "too_close_to_tell": 9}, "mean_difference": -0.0325, "mean_absolute_difference_as_percent_of_the_mean_size": 1.9, "mean_absolute_difference_in_changes_between_members_as_percent_of_their_mean_size": 13.0}, "RPBE against rev-vdW-DF2": {"on_each_member's_sign": {"agree": 16, "disagree": 0}, "on_each_pair's_order": {"agree": 96, "disagree": 8, "too_close_to_tell": 16}, "mean_difference": 1.01, "mean_absolute_difference_as_percent_of_the_mean_size": 50.3, "mean_absolute_difference_in_changes_between_members_as_percent_of_their_mean_size": 44.2}}}]}